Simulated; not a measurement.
{"series": "Core levels of the products of the adsorption of the halogens on bare C54-TiSi₂(001)", "what_changes": "the halogen", "about": "These values are gathered from the members' own records, and the series may have further members that aren't given here. A pair of members is compared in the methods that have both. The methods disagree on it if two put it in opposite orders, each by more than any stated margin, and it's otherwise too close to tell if one is within that margin. Signs are counted likewise. A percentage is null where the mean size is within the margin. Agreement between methods doesn't show that they're right.", "quantities": [{"quantity": "shift of the named atom's line from the free molecule's, in eV", "methods_and_checks": ["Plane-wave PAW DFT in VASP 6.6.1, as the difference of total energies with and without a core hole, corrected on a surface for the hole's periodic images. Each functional takes the same structure, which r²SCAN+rVV10 in our DFT code relaxed, mostly from a learned potential's proposal. Each element's binding energies are tied to one measured line, so the functionals' agreement on their size shows little, and it's their changes between members that test them. The runs have a frozen core, and on our test molecules r²SCAN's 2p shifts of Al, Si, P and S were on average 6 to 7% larger than all-electron PySCF's, by up to 0.6 eV, and some metals' were off by as large a share or more. A small shift whose initial- and final-state parts nearly cancel can be off by a larger one. A member with unlike atoms of an element gives the sort that its note names. Unless the quantity names an element, that atom can be of another element from one member to the next, as the one that binds comes first. Outside metals each face has its own zero, its vacuum level, so a change of binding energy between faces includes that of their potentials, and spectra wouldn't show it as it stands. Members can differ in their site and coverage, and their own records have the known errors."], "members": [{"member": "F2", "note": "1s of F, bonded to Ti of the surface; counted from free F2's F bonded to F; its sort is unchecked against measurements", "r²SCAN": -9.2, "RPBE": -9.27, "PBEsol": -9.15}, {"member": "Cl2", "note": "2p3/2 of Cl, bonded to Ti of the surface; counted from free Cl2's Cl bonded to Cl; its sort is unchecked against measurements", "r²SCAN": -6.1, "RPBE": -6.1, "PBEsol": -5.94}, {"member": "Br2", "note": "3d5/2 of Br, bonded to Ti of the surface; counted from free Br2's Br bonded to Br; its sort is unchecked against measurements", "r²SCAN": -5.27, "RPBE": -5.22, "PBEsol": -5.1}], "agreement": {"margin": 0.1, "all methods": {"on_each_member's_sign": {"agree": 3, "disagree": 0}, "on_each_pair's_order": {"agree": 3, "disagree": 0}}, "RPBE against r²SCAN": {"on_each_member's_sign": {"agree": 3, "disagree": 0}, "on_each_pair's_order": {"agree": 3, "disagree": 0}, "mean_difference": -0.00667, "mean_absolute_difference_as_percent_of_the_mean_size": 0.6, "mean_absolute_difference_in_changes_between_members_as_percent_of_their_mean_size": 3.1}, "PBEsol against r²SCAN": {"on_each_member's_sign": {"agree": 3, "disagree": 0}, "on_each_pair's_order": {"agree": 3, "disagree": 0}, "mean_difference": 0.127, "mean_absolute_difference_as_percent_of_the_mean_size": 1.8, "mean_absolute_difference_in_changes_between_members_as_percent_of_their_mean_size": 3.1}}}, {"quantity": "shift from the substrate's own line, of a surface atom that the species has changed, in eV", "methods_and_checks": ["Plane-wave PAW DFT in VASP 6.6.1, as the difference of total energies with and without a core hole, corrected on a surface for the hole's periodic images. Each functional takes the same structure, which r²SCAN+rVV10 in our DFT code relaxed, mostly from a learned potential's proposal. Each element's binding energies are tied to one measured line, so the functionals' agreement on their size shows little, and it's their changes between members that test them. The runs have a frozen core, and on our test molecules r²SCAN's 2p shifts of Al, Si, P and S were on average 6 to 7% larger than all-electron PySCF's, by up to 0.6 eV, and some metals' were off by as large a share or more. A small shift whose initial- and final-state parts nearly cancel can be off by a larger one. A member with unlike atoms of an element gives the sort that its note names. Unless the quantity names an element, that atom can be of another element from one member to the next, as the one that binds comes first. Outside metals each face has its own zero, its vacuum level, so a change of binding energy between faces includes that of their potentials, and spectra wouldn't show it as it stands. Members can differ in their site and coverage, and their own records have the known errors."], "members": [{"member": "F2", "note": "2p3/2 of surface Ti bonded to 8 Si, and to F of the species; its sort is unchecked against measurements", "r²SCAN": 1.17, "RPBE": 1.09, "PBEsol": 1.09}, {"member": "Cl2", "note": "2p3/2 of surface Ti bonded to 8 Si, and to Cl of the species; its sort is unchecked against measurements", "r²SCAN": 0.95, "RPBE": 0.88, "PBEsol": 0.87}, {"member": "Br2", "note": "2p3/2 of surface Ti bonded to 8 Si, and to Br of the species; its sort is unchecked against measurements", "r²SCAN": 0.89, "RPBE": 0.82, "PBEsol": 0.82}], "agreement": {"margin": 0.1, "all methods": {"on_each_member's_sign": {"agree": 3, "disagree": 0}, "on_each_pair's_order": {"agree": 2, "disagree": 0, "too_close_to_tell": 1}}, "RPBE against r²SCAN": {"on_each_member's_sign": {"agree": 3, "disagree": 0}, "on_each_pair's_order": {"agree": 2, "disagree": 0, "too_close_to_tell": 1}, "mean_difference": -0.0733, "mean_absolute_difference_as_percent_of_the_mean_size": 7.3, "mean_absolute_difference_in_changes_between_members_as_percent_of_their_mean_size": 3.6}, "PBEsol against r²SCAN": {"on_each_member's_sign": {"agree": 3, "disagree": 0}, "on_each_pair's_order": {"agree": 2, "disagree": 0, "too_close_to_tell": 1}, "mean_difference": -0.0767, "mean_absolute_difference_as_percent_of_the_mean_size": 7.6, "mean_absolute_difference_in_changes_between_members_as_percent_of_their_mean_size": 3.6}}}]}